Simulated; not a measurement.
{"material": "amorphous La₅₃Ta₂₇Al₁₅Hf₅ oxide", "nominal_atomic_percent": {"Al": 5.37, "Hf": 1.79, "La": 18.96, "O": 64.22, "Ta": 9.66}, "how_its_cells_were_made": "The learned potential PET-MAD-S 1.6 cooled 6 melts of about 100 atoms (starting temperature 4200 to 4300 K) at 92 to 96 K/ps, with its pressure corrected to DFT's, to 45% of their starting temperature, and then to 300 K in a few ps. VASP, in r²SCAN+rVV10 without spin, then relaxed each glass's atoms and volume at 0 K. Springs kept the hot anions from pairing. So fast a quench leaves more disorder than a real glass has, and the composition may really crystallise or unmix.", "cell": "Number 3 of 6. One cell's values scatter about the glass's.", "atoms_in_the_cell": {"Al": 5, "Hf": 2, "La": 19, "O": 65, "Ta": 10}, "structure": {"method": "A learned potential's quench, last relaxed in r²SCAN+rVV10 by our DFT code.", "cubic_cell_side_angstrom": 11.546, "positions_angstrom": {"Al": [[8.55, 2.14, 5.09], [6.81, 2.04, 7.63], [3.5, 4.81, 3.2], [1.73, 4.94, 8.41], [5.01, 4.67, 8.12]], "Hf": [[1.01, 9.6, 5.06], [2.87, 3.14, 5.98]], "La": [[9.53, 4.35, 2.8], [4.29, 7.97, 7.38], [7.61, 7.81, 8.92], [0.22, 7.61, 1.78], [7.41, 2.85, 10.71], [5.96, 2.04, 3.59], [10.25, 4.11, 8.03], [2.04, 1.07, 3.24], [5.55, 11.12, 9.22], [6.09, 5.32, 1.53], [7.69, 10.16, 5.75], [6.41, 5.59, 5.43], [9.7, 0.46, 8.76], [1.72, 10.43, 8.68], [3.92, 8.54, 3.57], [11.19, 2.54, 11.53], [3.15, 5.33, 11.21], [9.89, 0.35, 2.45], [1.25, 6.19, 5.06]], "O": [[2.8, 2.66, 11.19], [10.25, 7.5, 10.75], [1.36, 1.78, 5.42], [8.09, 4.61, 0.71], [10.22, 2.07, 4.53], [0.69, 0.95, 9.58], [1.32, 6.72, 11.41], [1.53, 4.52, 6.75], [11.03, 6.14, 3.62], [5.61, 8.97, 10.19], [5.8, 0.81, 6.82], [5.48, 10.47, 4.77], [7.78, 3.47, 4.19], [4.07, 1.39, 2.09], [3.43, 5.24, 8.79], [8.69, 8.93, 3.87], [9.3, 6.84, 1.7], [6.37, 7.63, 2.39], [0.01, 11.24, 4.15], [11.25, 9.28, 9.16], [2.84, 10.73, 4.72], [8.77, 9.76, 9.79], [5.19, 4.63, 3.69], [9.38, 2.3, 1.45], [8.4, 7.71, 6.45], [7.27, 9.59, 1.09], [2.32, 8.22, 5.89], [9.61, 2.62, 9.78], [7.82, 0.73, 4.28], [3.68, 4.16, 1.59], [8.8, 5.41, 9.55], [10.65, 4.92, 0.48], [10.18, 5.57, 6.13], [0.66, 10.92, 6.68], [5.08, 7.43, 5.33], [3.28, 0.34, 9.71], [2.96, 2.2, 7.78], [2.29, 8.2, 9.15], [5.9, 6.2, 7.9], [10.27, 11.54, 11.24], [9.53, 11.51, 6.4], [1.45, 8.85, 3.25], [7.43, 1.0, 8.94], [5.52, 1.27, 11.0], [3.99, 1.62, 5.01], [0.46, 6.15, 8.71], [1.13, 3.67, 9.45], [8.2, 2.64, 6.75], [4.53, 4.23, 6.44], [6.24, 2.82, 1.51], [7.49, 7.14, 11.4], [5.24, 4.06, 11.08], [2.38, 3.93, 4.18], [2.84, 6.43, 3.21], [6.09, 3.35, 8.54], [8.27, 6.22, 4.02], [3.82, 10.45, 7.38], [0.55, 9.19, 11.42], [9.83, 9.37, 1.38], [4.41, 9.46, 1.39], [4.7, 6.86, 0.4], [0.37, 1.34, 1.82], [10.98, 2.0, 7.35], [11.1, 8.23, 5.32], [6.43, 9.39, 7.62]], "Ta": [[11.24, 0.9, 5.82], [0.64, 7.67, 9.9], [5.67, 8.53, 0.49], [8.18, 8.3, 2.18], [9.15, 5.95, 11.34], [4.57, 2.41, 0.57], [10.23, 9.7, 11.04], [2.26, 1.93, 9.49], [4.32, 11.42, 5.82], [9.58, 7.03, 5.16]]}}, "density": {"method": "The volume that VASP's r²SCAN+rVV10 gave after the learned potential's quench.", "known_error": "It was 4% from the measured density (root mean square) in 45 oxide glasses and dense films.", "g_per_cm3": 6.45}, "thermal_conductivity": {"method": "Calculated by the harmonic theory of Allen and Feldman, in r²SCAN+rVV10 without spin, by our plane-wave PAW DFT code. That relaxed the cell's atoms again at its volume, to 0.003 eV/Å, and found its force constants by perturbation theory, at 500 eV and Γ. They were interpolated to 4×4×4 wavevectors, with the long-ranged forces of the Born charges. A mode's diffusivity sums its couplings to the others by the heat flux, and we gave that sum's delta function a Gaussian's standard deviation of 0.97 meV, which is four spacings of the lower half of the modes. The modes have Bose–Einstein statistics, and the structure is frozen at every temperature. Anharmonicity, the long free paths of sound waves, any electrons' heat and a film's interfaces are left out.", "known_error": "It usually reads low, and it failed its check on films. For about 55 bulk oxide glasses at room temperature, it gave a median 0.8 of the measured value, and 0.65 to 1.1 for eight in ten. About a quarter of those were measured as diffusivities, which we multiplied by our own heat capacities. For 19 oxide and nitride films the median was 0.8 too, but that range was 0.5 to 1.6, and it predicted the changes between one laboratory's films no better than assuming none. In–Zn and In–Ga–Zn oxides read 0.45 to 0.75, and no oxide of Hf or Zr could be checked. Other temperatures are nearly unchecked, and the cold values can be much lower still, as Si₃N₄'s was at 100 K.", "at_300_k_w_per_m_k": 0.659, "along_x_y_and_z_at_300_k_w_per_m_k": [0.675, 0.631, 0.67], "by_temperature_w_per_m_k": {"100 K": 0.345, "150 K": 0.464, "200 K": 0.551, "250 K": 0.614, "300 K": 0.659, "400 K": 0.715, "500 K": 0.747, "600 K": 0.766}}, "dielectric_response": {"method": "Perturbation theory in r²SCAN+rVV10 by our DFT code, on a shifted 2×2×2 mesh, with the ions' part from the harmonic modes at Γ. One soft mode can dominate that part in a cell.", "known_error": "These weren't themselves checked against measurements. In 356 oxide cells both constants were a median 2% above those of a method in VASP, whose static constant erred by about 25% against measured oxides. That one was 1.6 to 1.8 times too high for five of nine films with much La or Zr, and only 0.4 to 0.6 of the four highest measured constants, those of Nb₂O₅, SrTa₂O₆, LaLuO₃ and a bismuth borate.", "electronic_dielectric_constant": 3.91, "static_dielectric_constant": 19.6, "mean_born_charges_e": {"Al": 2.69, "Hf": 5.31, "La": 4.16, "O": -2.42, "Ta": 5.4}}, "run_times": ["r²SCAN+rVV10 relaxation, perturbation theory with a field and Allen–Feldman sums in our DFT code (101 atoms): 778 s on 16 vCPUs (AMD EPYC)."]}